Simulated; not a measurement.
{"formula": "Gd3Au3Bi4", "space_group": "I-43d", "property": "band gap", "method": {"name": "HSE06, without phonons or spin–orbit coupling", "program": "dft", "known_error": "In our tests on 56 compounds of Tl, Pb or Bi, HSE06 without spin–orbit coupling missed the measured gap by 0.5 eV on average, and was usually too wide."}, "notes": ["Whether the gap is direct is judged in the zone of the magnetic cell, which is twice as large as the crystal's primitive cell and folds its bands.", "Spin–orbit coupling, which is left out, may narrow or close this gap.", "In our tests on 266 insulators with bismuth, it took 0.45 eV off the gap in the median, and up to 1.7.", "HSE06 with spin–orbit coupling isn't set up here for magnets.", "The remaining notes are on the crystal's structure and ground state.", "The ground state's band edges weren't searched for again with spin–orbit coupling, so its gap with that may be too wide. The ground state's two gaps alone don't show whether spin–orbit coupling has inverted the bands.", "r²SCAN+rVV10 can choose the wrong magnetic order, or give one to a crystal that really has none."], "values": {"band_gap_eV": 0.71, "gap_type": "indirect", "least_direct_gap_eV": 0.74, "band_gap_with_spin_orbit_eV": null}, "structure": {"cell": {"a": 10.1}, "sites": [["Gd", "12a", 0.375, 0, 0.25], ["Au", "12b", 0.875, 0, 0.25], ["Bi", "16c", 0.0901, 0.0901, 0.0901]], "relaxed_in": "r²SCAN+rVV10", "starting_structure": "a calculated one from the Open Quantum Materials Database"}, "ground_state": {"method": "r²SCAN+rVV10", "program": "dft", "energy_above_hull_meV_per_atom": 0, "band_gap_eV": 0.51, "band_gap_with_spin_orbit_eV": 0.32, "magnetic_order": "antiferromagnetic"}, "run_times": {"this_property": ["HSE06 single point with band energies (40 atoms, 4 k-points, bands at 3 k-points, spin-polarised): 2.2 min on 32 vCPUs (AMD EPYC).", "PBEsol+U single point (40 atoms, 4 k-points, spin-polarised): 35 s on 4 vCPUs (AMD EPYC).", "HSE06 single point (40 atoms, 4 k-points, spin-polarised): 42 s on 32 vCPUs (AMD EPYC).", "Together these used 96 vCPU-minutes."]}}